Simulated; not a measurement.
{"formula": "C3H8ON2", "space_group": "Fdd2", "property": "orbital make-up of the electronic states", "method": {"name": "r²SCAN+rVV10, with Löwdin's projections of the states", "program": "our DFT code", "known_error": "In our tests on 61 crystals, our DFT code and VASP agreed within 0.05 eV on a centre and 1 point on a share nine times in ten, but another choice of orbitals often changes a share by 10 to 60% of itself, and typically moves a centre by 0.1 eV, or by 0.3 for an early metal's d and 0.7 for a metal's p."}, "notes": ["Our DFT code projects the states on free atoms' orbitals, made orthogonal by Löwdin's method, and our own script averages over energy, so counts and shares are approximate.", "A shell's centre is the mean energy of the middle 80% of its filled states, over all its element's atoms, and its marks are the means around their 10% and 90% points. Its count includes its share of the bonds, so a formally empty shell has one too.", "Energies are from the valence-band top, and states are counted down to −12 eV. A shell may have gaps between its marks, so its centre is a mean and needn't be a level. Weight in a distant band can pull a mark far out, and the centre too.", "The shares of the highest filled and the lowest empty state are means over any states that are degenerate with them. Those within 0.3 eV can differ, since a flatter band nearby can outweigh that state.", "The remaining notes are on the crystal's structure and ground state.", "In a crystal of molecules, the gap in r²SCAN+rVV10 was typically 35 to 45% narrower than by G₀W₀ in our tests."], "caution": "Some of these results are doubtful; see the notes after them.", "structure": {"cell": {"a": 11.107, "b": 18.712, "c": 4.535}, "sites": [["C", "8a", 0, 0, 0], ["C", "16b", 0.0701, 0.1755, 0.2701], ["H", "16b", -0.0005, 0.1639, 0.4302], ["H", "16b", 0.0288, 0.2025, 0.0825], ["H", "16b", 0.0807, 0.4698, 0.8811], ["H", "16b", 0.1083, 0.1248, 0.1943], ["O", "8a", 0, 0, 0.7248], ["N", "16b", 0.0911, 0.4709, 0.6584]], "relaxed_in": "r²SCAN+rVV10", "starting_structure": "a measured one from the Crystallography Open Database"}, "values": {"filled_shells": {"C 2p": {"electrons_per_atom": 2.7, "centre_eV": -5.36, "lower_mark_eV": -8.3, "upper_mark_eV": -3.9}, "H 1s": {"electrons_per_atom": 0.7, "centre_eV": -5.96, "lower_mark_eV": -11.1, "upper_mark_eV": -2.8}, "O 2p": {"electrons_per_atom": 4.8, "centre_eV": -2.88, "lower_mark_eV": -6.9, "upper_mark_eV": -1.0}, "N 2p": {"electrons_per_atom": 3.8, "centre_eV": -4.91, "lower_mark_eV": -9.5, "upper_mark_eV": -0.3}}, "shares_within_0.3_eV_of_the_valence_band_top_percent": {"N 2p": 79, "H 1s": 12, "C 2p": 5, "O 2p": 1, "the rest": 2}, "shares_within_0.3_eV_of_the_conduction_band_bottom_percent": {"H 1s": 46, "C 2p": 6, "N 2p": 3, "the rest": 44}, "shares_of_the_highest_filled_state_percent": {"N 2p": 79, "H 1s": 12, "C 2p": 6, "O 2p": 1, "the rest": 2}, "shares_of_the_lowest_empty_state_percent": {"H 1s": 47, "C 2p": 6, "N 2p": 3, "the rest": 44}}, "ground_state": {"method": "r²SCAN+rVV10", "program": "our DFT code", "energy_above_hull_meV_per_atom": 96, "magnetic_order": "none"}, "notes_on_the_results": {"notes": ["What a shell has below the lowest energy that is counted, as in the 2s bands of N, O and F, is left out, so its count can be short. That limit may run through a band here, so the marks and centres of H 1s may depend on it.", "The rest of the states lies in shells that aren't named, such as most elements' outer s, or in no orbital, as between the atoms. At the conduction-band bottom it is so large that the named shells are a poor description.", "The remaining notes are on the crystal's structure and ground state.", "Its volume ends 8% smaller than in the measured structure from which it began. The calculation leaves out thermal and zero-point expansion.", "Another structure of this formula, one from the Materials Project in space group P2_1/c, made of separate C₃H₈ON₂ molecules whose atoms are bonded differently, lies 8 meV per atom below the crystal."]}, "run_times": {"this_property": ["Our DFT code, r²SCAN+rVV10 single point with density of states (28 atoms, 6×6×6 k-mesh, 14×14×14 k-mesh for the density of states): 47 s on 16 vCPUs (AMD EPYC)."]}}